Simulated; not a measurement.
{"formula": "Na4La3BiS8", "space_group": "R-3m", "property": "Bader charges", "method": {"name": "r²SCAN+rVV10, with Bader's analysis of the density", "program": "our DFT code", "known_error": "In our tests on over 100 crystals, our DFT code's and VASP's mean charges of an element differed by 0.01 e in the median, and by about 0.3 e at most, in perchlorates, where our DFT code's match a calculation with all the electrons."}, "notes": ["Sites are numbered by element in the order of the structure's list, and are given only where an element's atoms differ by 0.05 e or more.", "A Bader charge is not an oxidation state: in a salt it's usually smaller, and in an alloy it also counts how the atoms share the space.", "Our own script averages the atoms' charges, and gives any maximum of the density on a bond between two like atoms of a non-metal or metalloid to those atoms.", "The values leave out spin–orbit coupling.", "The remaining notes are on the crystal's structure and ground state.", "Without spin–orbit coupling, the gap in r²SCAN+rVV10 of a compound of Pb, Bi or Po can be far wider than the real one, as it is in PbTe and Bi₂Te₃.", "With spin–orbit coupling a gap in r²SCAN+rVV10 is usually too narrow, so it needn't be nearer the real one than the gap without."], "structure": {"cell": {"a": 8.325, "c": 19.748}, "sites": [["Na", "3a", 0, 0, 0], ["Na", "9e", 0.5, 0, 0], ["La", "9d", 0.5, 0, 0.5], ["Bi", "3b", 0, 0, 0.5], ["S", "6c", 0, 0, 0.2465], ["S", "18h", 0.1643, 0.8357, 0.5799]], "relaxed_in": "r²SCAN+rVV10", "starting_structure": "a calculated one from the Alexandria database"}, "values": {"mean_charges_e": {"Na": 0.86, "La": 1.9, "Bi": 1.38, "S": -1.32}, "charges_of_unlike_sites_e": {"S1": -1.38, "S2": -1.3}, "mean_basin_volumes_Å3": {"Na": 9.6, "La": 20.9, "Bi": 22.1, "S": 34.0}}, "ground_state": {"method": "r²SCAN+rVV10", "program": "our DFT code", "energy_above_hull_meV_per_atom": 1, "magnetic_order": "none"}, "run_times": {"this_property": ["Our DFT code, r²SCAN+rVV10 single point with Bader charges (16 atoms, 98 k-points): 40 s on 4 vCPUs (Intel Xeon)."]}}